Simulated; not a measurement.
{"formula": "NiNb2O6", "space_group": "P1", "property": "relaxed structure and formation energy", "method": {"name": "r²SCAN+U (U = 2.4 eV on Ni)", "program": "dft", "known_error": "On oxides and halides with a U in our tests, it missed measured formation enthalpies by 0.03 eV per atom and volumes by 1% on average. Its competing phases and elements may have used any of our builds. Put on one zero, their energies agreed within 0.13 meV per atom in nine of ten, but about one magnetic run in fifty ended in another state."}, "notes": ["A learned potential took the relaxation's first steps, and DFT finished it. No distortion of lower symmetry was looked for, except any that an order of spins or orbitals brings, so the crystal may be unstable against one.", "The hull is built from a list of measured and predicted phases of these elements, in the same method. Most of those were relaxed by a learned potential and then loosely by DFT, which in a few left the potential's cell as it was.", "The energies of the metals with a U, and of O₂, F₂ and Cl₂, each have a shift that is fitted to measured formation enthalpies.", "A label such as Ni1 counts that element's sites, in the structure's order.", "The formation energy is relative to Ni's fitted energy, bcc Nb and O₂'s fitted energy.", "In our tests on oxides of divalent Mn or Ni, the gap in r²SCAN with a U was mostly too narrow, by up to 1.8 eV.", "r²SCAN+U can choose the wrong magnetic order, or give one to a crystal that really has none."], "values": {"formation_energy_eV_per_atom": -2.588, "energy_above_hull_meV_per_atom": 62, "band_gap_eV": 2.27, "gap_is_direct": false, "least_direct_gap_eV": 2.44, "density_g_per_cm3": 5.53, "volume_Å3_per_atom": 11.36, "magnetic_order": "ferrimagnetic", "kind_of_order_is_decided_in_this_method": true, "net_moment_μB_per_formula_unit": 0.0, "dimensions_of_bonding": 3, "is_polar": true, "nearest_neighbours_Å": {"Nb–O": 1.87, "Ni–O": 2.02}, "neighbours": {"Ni1 and Ni2": "6 O at 2.02 to 2.15 Å [NiO₆ octahedron, angles 75 to 100°]", "Nb1, Nb2, Nb3 and Nb4": "6 O at 1.87 to 2.21 Å [NbO₆ octahedron, uneven bonds, angles 76 to 113°]", "O1, O4, O8 and O9": "2 Nb at 1.90 to 2.08 Å and 1 Ni at 2.12 to 2.15 Å", "O2": "2 Nb at 1.87 and 2.13 Å and 1 Ni at 2.07 Å", "O3, O6 and O11": "2 Nb at 1.89 to 2.09 Å and 1 Ni at 2.05 to 2.09 Å", "O5 and O12": "1 Nb at 1.92 Å and 2 Ni at 2.02 to 2.04 Å", "O7": "3 Nb (1 at 1.91, 1 at 2.16 and 1 at 2.21 Å)", "O10": "3 Nb (1 at 1.94, 1 at 2.11 and 1 at 2.21 Å)"}, "shortest_distances_of_other_pairs_Å": {"Ni–Ni": 2.97, "Nb–Nb": 3.06, "Ni–Nb": 3.13}, "lowest_mixture_of_other_formulas": [{"formula": "Nb2O5", "space_group": "C2/c", "share_of_atoms": 0.583, "formation_energy_eV_per_atom": -2.995, "structure_is_from": "the Materials Project"}, {"formula": "Ni4Nb2O9", "space_group": "Pbcn", "share_of_atoms": 0.417, "formation_energy_eV_per_atom": -2.071, "structure_is_from": "the Materials Project"}], "energy_above_that_mixture_meV_per_atom": 22}, "measured": ["Measured on NiNb2O6 (columbite-type orthorhombic, Pbcn): band gap 2.2 eV.", "Measured on Nb2NiO6 (Pbcn): volume 11.16 Å³/atom (diffraction).", "Measured on Nb2NiO6 (Pbcn): volume 11.09 Å³/atom (diffraction)."], "structure": {"cell": {"a": 5.612, "b": 5.613, "c": 7.392, "alpha": 71.95, "beta": 72, "gamma": 71.85}, "sites": [["Ni", "1a", 0, 0, 0], ["Ni", "1a", 0.3181, 0.3188, 0.676], ["Nb", "1a", 0.0201, 0.9939, 0.5262], ["Nb", "1a", 0.3257, 0.3003, 0.1546], ["Nb", "1a", 0.6588, 0.66, 0.8121], ["Nb", "1a", 0.674, 0.636, 0.3203], ["O", "1a", 0.0222, 0.6189, 0.1776], ["O", "1a", 0.0942, 0.093, 0.2145], ["O", "1a", 0.2306, 0.2302, 0.4594], ["O", "1a", 0.3103, 0.7051, 0.5], ["O", "1a", 0.3651, 0.9463, 0.8361], ["O", "1a", 0.423, 0.4236, 0.8777], ["O", "1a", 0.558, 0.5536, 0.1354], ["O", "1a", 0.6204, 0.0175, 0.1785], ["O", "1a", 0.7058, 0.307, 0.5003], ["O", "1a", 0.7749, 0.7731, 0.5305], ["O", "1a", 0.8895, 0.8877, 0.7988], ["O", "1a", 0.9451, 0.3656, 0.836]], "relaxed_in": "r²SCAN+U (U = 2.4 eV on Ni)", "before_relaxation": {"source": "a calculated one from the Alexandria database", "space_group": "P1", "cell": {"a": 5.695, "b": 5.7, "c": 7.529, "alpha": 71.56, "beta": 71.66, "gamma": 71.74}, "sites": [["Ni", "1a", 0, 0, 0], ["Ni", "1a", 0.3176, 0.3182, 0.6756], ["Nb", "1a", 0.022, 0.9937, 0.5251], ["Nb", "1a", 0.3272, 0.3, 0.1527], ["Nb", "1a", 0.6601, 0.6614, 0.8072], ["Nb", "1a", 0.6737, 0.6329, 0.3171], ["O", "1a", 0.0218, 0.6203, 0.176], ["O", "1a", 0.0938, 0.0937, 0.214], ["O", "1a", 0.2308, 0.2311, 0.4584], ["O", "1a", 0.3106, 0.7043, 0.4996], ["O", "1a", 0.3635, 0.9458, 0.836], ["O", "1a", 0.4227, 0.4238, 0.8765], ["O", "1a", 0.5577, 0.552, 0.135], ["O", "1a", 0.6207, 0.0168, 0.1771], ["O", "1a", 0.704, 0.3069, 0.5002], ["O", "1a", 0.7756, 0.7741, 0.5287], ["O", "1a", 0.8893, 0.8869, 0.7978], ["O", "1a", 0.9445, 0.3641, 0.8357]]}}, "notes_on_the_results": {"notes": ["Through its 6 O, each Ni shares edges with 1 Ni and 1 Nb, and corners with 8 Nb. Through their 6 O, Nb1 and Nb2 each share edges with 2 Nb, and corners with 5 Ni and 3 Nb (Nb–O–Nb 129 to 138°). Through its 6 O, Nb3 shares edges with 2 Nb, and corners with 6 Ni and 2 Nb (Nb–O–Nb 123 to 131°). Through its 6 O, Nb4 shares edges with 2 Ni, and corners with 8 Nb (Nb–O–Nb 123 to 138°).", "The crystal lies 62 meV per atom above another structure of this formula, a measured one (COD 2002316) in space group Pbcn. That structure has a formation energy of −2.650 eV per atom and 11.2 Å³ per atom, and is listed with 36 atoms in its primitive cell. On its own mesh of k-points, that structure's gap is 3.2 eV in r²SCAN+U (a full calculation may find another magnetic order, and a gap that differs by about 1 eV).", "Its opposed Ni moments are equal, as in an antiferromagnet, and it counts as ferrimagnetic only because no symmetry relates their sites.", "Occupations of the d shells' natural orbitals, out of 1 for each spin, with U = 2.4 eV on Ni: Ni1, majority 1.00 × 3, 0.99 × 2 and minority 0.99 × 3, 0.15, 0.12; Ni2, majority 1.00 × 3, 0.99 × 2 and minority 1.00, 0.99 × 2, 0.14, 0.13.", "The band gap is indirect, from the zone-boundary point k = (0.5, 0.5, 0.5) to a point near k = (−0.25, 0.22, 0.06). Both edges of the gap belong to the spin of the positive moments. The least direct gap within one spin lies at Γ. Here k is in the reciprocal axes of the conventional cell."]}, "run_times": {"relaxation_and_ground_state": ["The learned potential PET-OMat, first guess at the structure, which DFT may not use (18 atoms): 13 s on 4 vCPUs (AMD EPYC).", "r²SCAN+U single point, 20 runs (spin-polarised): from 9 s (18 atoms, 48 k-points, light settings) to 42 s (36 atoms, 30 k-points, light settings) on 16 vCPUs (AMD EPYC), summing to 6.6 min.", "r²SCAN+U single point (18 atoms, 48 k-points, light settings): 18 s on 4 vCPUs (AMD EPYC).", "r²SCAN+U relaxation, 5 runs (spin-polarised): from 40 s (18 atoms, 48 k-points, 10 steps) to 3.6 min (36 atoms, 120 k-points, 6 steps) on 16 vCPUs (AMD EPYC), summing to 7.5 min.", "r²SCAN+U single point with band energies, 2 runs (18 atoms, 240 k-points, spin-polarised): 55 s (bands at 51 k-points) and 74 s (bands at 194 k-points) on 16 vCPUs (AMD EPYC).", "Together these used 4.4 vCPU-hours."]}}